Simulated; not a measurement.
{"material": "amorphous SiO₂/largely crystalline HfO₂ with an oxide layer of 75% Be and 25% Tb", "family": "dipole layers between amorphous silica and largely crystalline hafnia", "design": {"dopant": "Be", "codopant": "Tb", "share": 25}, "added_cations_1e14_per_cm2": {"Be": 5.44, "Tb": 1.81}, "method": "Learned potentials made this structure. NEP89 quenched the two films, and PET-MAD relaxed them, and then, with every mass set to 25 u, melted the middle of the stack at 5000 K, held it at 3200 K for 4.5 ps, cooled it to 1400 K in 9 ps and then to 100 K, and relaxed it. r²SCAN in our DFT code at 500 eV (PAW, Γ point, dipole correction) then relaxed it for up to 12 steps, towards 0.12 eV/Å. Atoms tagged 0 stayed where the potentials put them, and those tagged 2 moved as one body. The undoped stacks' and crystalline oxides' values were calculated beforehand in our DFT code, with the same PAW files. A threshold shift is the vacuum step of a blank, which is the same stack with a layer of HfO₂, less this stack's. The learned potential is poor for open 4f shells, so it melted Y in place of Tb, and only the DFT relaxation tells the two apart. There Tb is trivalent, with its 4f electrons held in the core, so their levels are left out of the gap.", "check_against_measurements": "This method missed its check: for six elements, differences between mean shifts were 0.32 V off, where 0.25 was allowed and predicting no change gives 0.44. That supports a large change's direction, and not its size. The other quantities are unchecked. No measured shift was compared for Be. No measured shift was compared for Tb.", "limits": "There is no silicon channel, gate metal or fixed charge, and the layer was put at the interface by hand. The potentials have no explicit long-range electrostatics. PET-MAD's energies favour large dipoles more than r²SCAN's do, so it probably exaggerates differences between layers. The slab's free faces can set its gap. The melt's height is fixed by an assumed volume for each oxide, which the added thickness mostly repeats.", "note": "This is one small glass. Its step scatters from glass to glass by 0.6 to 1.2 V, depending on the layer, so only the mean of many is a prediction. A state's shares are as our DFT code divides it among the atoms, and another division would give other shares.", "caution": "Some of these results are doubtful; see the notes after them.", "zero_of_the_shifts": "The blank only adds HfO₂ to HfO₂, which should shift nothing, yet its vacuum step lies 0.26 ± 0.05 V from that of the stack with no layer, for an unknown cause. So the zero of these shifts is unsure by about that much, and those from the blank were mostly more negative than the measured ones. This layer's mean shift is negative from the blank and positive from the stack with no layer, so the calculation doesn't show which way it moves a threshold.", "threshold_shift_of_all_cells_V": {"mean": -0.131, "standard_error": 0.073, "cells": 128, "mean_from_the_stack_with_no_layer": 0.133}, "r2SCAN": {"vacuum_step_hafnia_less_silica_eV": 0.465, "slab_gap_eV": 1.978, "highest_filled_state_shares": {"Si": 0.0, "O": 0.95, "Hf": 0.05, "Tb": 0.0, "Be": 0.0}, "lowest_empty_state_shares": {"Si": 0.54, "O": 0.46, "Hf": 0.0, "Tb": 0.0, "Be": 0.0}, "threshold_shift_V": -1.861, "largest_force_left_eV_per_angstrom": 0.114, "dopants": {"Be": {"effective_coordination_number": 3.11, "oxygen_bond_angstrom": 1.577, "share_of_its_oxygens_on_Si": 0.4, "share_of_its_oxygens_on_Hf": 0.47}, "Tb": {"effective_coordination_number": 5.44, "oxygen_bond_angstrom": 2.329, "share_of_its_oxygens_on_Si": 0.3, "share_of_its_oxygens_on_Hf": 0.6}}, "Si_O_Si_bridges": 42, "oxygens_on_one_Si": 11, "O_O_bonds": 0}, "structure_from_the_learned_potentials": {"cell_angstrom": [10.5, 10.5, 28.0], "elements": "Si O O Si O O O O O O O O O O Si O O O O Si O Si O Si O O O Si O O Si O Si Si O O O O O Si O O Si Si Si Si Si O O O O O O Si Si O O O Si Si Si Si O O O O O O Si Si O O O O Hf O O Hf Hf O O Hf O O O O O Hf Hf O O Hf Hf O O Hf O O O O O Hf O O O Hf Hf Hf O O Hf O O O Hf O O O O O O O O Hf O Hf Hf Hf Hf O O O O O O O O Hf Hf Hf Hf O O O O Tb O O Be O Be Be O O O O Be O Tb Be Be", "tags": "10011111001101001000000010101101100110010001010000011001001111001111100122122122222111111222112121112121222112121222112211221121211122121222111111111111111111111", "positions_angstrom": [[5.762, 5.167, 9.869], [6.033, 1.217, 6.282], [3.886, 8.082, 8.598], [3.61, 4.032, 13.641], [0.543, 1.915, 11.537], [0.068, 8.227, 11.811], [0.072, 0.767, 9.198], [5.77, 3.654, 10.372], [4.447, 2.524, 8.009], [1.002, 2.716, 5.246], [4.708, 0.014, 12.896], [7.168, 1.512, 11.378], [8.086, 0.843, 7.968], [1.351, 7.762, 9.624], [3.244, 1.565, 8.539], [6.092, 9.52, 7.815], [0.441, 6.723, 13.849], [9.304, 9.105, 8.017], [6.905, 5.936, 6.011], [1.547, 9.244, 5.849], [5.449, 5.414, 8.261], [9.769, 4.477, 8.478], [0.288, 3.91, 7.378], [2.596, 6.413, 5.972], [5.703, 9.942, 19.022], [10.462, 9.365, 5.57], [8.61, 10.114, 10.33], [6.982, 0.121, 6.985], [0.249, 3.857, 13.479], [4.635, 6.091, 10.612], [2.14, 1.703, 5.86], [5.91, 7.749, 16.791], [4.04, 6.717, 11.985], [4.805, 9.402, 8.786], [7.857, 9.764, 5.916], [9.383, 4.001, 9.902], [2.645, 7.57, 11.816], [8.753, 5.523, 7.788], [1.642, 5.239, 5.374], [1.132, 2.677, 12.844], [5.622, 3.816, 6.11], [9.032, 7.354, 5.953], [8.516, 5.862, 6.224], [7.985, 0.21, 11.711], [4.952, 2.414, 6.458], [1.17, 0.957, 10.405], [9.152, 8.893, 6.382], [4.192, 6.049, 5.953], [2.104, 0.169, 5.308], [2.278, 7.878, 5.267], [9.487, 4.816, 5.363], [2.511, 1.774, 9.943], [1.714, 10.019, 10.949], [5.515, 5.344, 6.625], [2.284, 7.912, 8.35], [5.109, 9.497, 10.371], [2.138, 6.531, 7.527], [2.01, 1.713, 7.496], [9.164, 10.485, 8.893], [1.475, 8.422, 11.098], [9.922, 7.001, 12.649], [8.432, 4.912, 11.093], [3.814, 0.082, 8.376], [1.738, 9.137, 7.453], [9.669, 5.79, 11.599], [8.947, 10.393, 12.976], [7.307, 5.713, 10.229], [2.664, 3.184, 12.606], [5.35, 9.368, 11.979], [0.465, 4.179, 5.788], [3.65, 2.209, 5.511], [6.968, 9.444, 12.132], [7.242, 10.076, 22.688], [1.994, 3.065, 22.705], [6.975, 8.393, 18.429], [1.994, 10.07, 22.693], [4.437, 6.562, 22.754], [1.681, 8.399, 18.631], [5.866, 3.066, 21.214], [9.681, 3.069, 22.751], [7.241, 3.073, 22.681], [0.621, 10.071, 21.222], [9.683, 6.572, 22.745], [0.234, 5.142, 16.253], [7.14, 6.024, 15.065], [8.664, 7.675, 17.834], [3.726, 2.002, 18.073], [5.193, 1.102, 14.519], [6.709, 4.762, 18.588], [1.994, 6.572, 22.704], [4.437, 3.06, 22.749], [0.623, 3.072, 21.23], [4.038, 3.421, 16.648], [8.476, 4.782, 17.902], [10.006, 4.82, 20.936], [4.125, 8.742, 16.551], [2.03, 8.318, 20.742], [0.84, 10.164, 19.145], [0.72, 7.718, 16.98], [5.058, 3.271, 13.841], [7.278, 8.32, 20.737], [9.918, 6.158, 17.714], [10.004, 8.322, 20.93], [0.775, 6.522, 19.155], [2.033, 4.823, 20.749], [8.536, 8.321, 22.319], [3.286, 1.313, 22.327], [6.081, 1.092, 17.871], [2.99, 4.829, 17.924], [7.28, 4.828, 20.732], [1.909, 1.382, 18.583], [4.437, 10.063, 22.752], [3.173, 6.935, 15.908], [9.683, 10.071, 22.744], [8.533, 1.32, 22.316], [7.277, 1.321, 20.73], [1.038, 1.783, 16.761], [6.193, 6.636, 19.142], [10.005, 1.324, 20.932], [4.75, 1.314, 20.93], [7.718, 0.136, 17.412], [3.852, 5.539, 13.058], [4.755, 4.817, 20.939], [3.286, 8.312, 22.327], [9.049, 2.713, 15.528], [1.432, 7.813, 15.148], [8.533, 4.82, 22.319], [1.895, 0.406, 15.459], [5.867, 10.066, 21.219], [1.166, 3.187, 19.123], [7.65, 8.89, 14.808], [3.457, 7.601, 18.218], [2.03, 1.325, 20.742], [4.753, 8.314, 20.936], [6.098, 2.931, 19.031], [7.243, 6.572, 22.698], [0.361, 9.605, 15.174], [0.624, 6.571, 21.227], [5.872, 6.567, 21.224], [3.289, 4.814, 22.332], [0.356, 3.378, 15.456], [5.493, 5.045, 16.898], [2.597, 9.974, 17.369], [3.471, 1.708, 15.389], [2.969, 9.23, 14.878], [8.695, 0.238, 15.347], [7.742, 3.938, 12.162], [8.464, 7.449, 13.14], [6.12, 6.297, 16.166], [5.043, 7.867, 12.526], [3.268, 6.259, 17.351], [2.089, 4.458, 19.15], [1.063, 1.628, 14.095], [5.249, 10.425, 16.224], [2.868, 4.157, 15.102], [5.873, 2.523, 16.329], [8.076, 9.026, 13.305], [7.102, 1.433, 14.302], [7.263, 3.635, 14.65], [6.727, 2.94, 11.331], [7.685, 7.358, 14.54]]}, "structure_after_r2SCAN": {"cell_angstrom": [10.5, 10.5, 28.0], "elements": "Si O O Si O O O O O O O O O O Si O O O O Si O Si O Si O O O Si O O Si O Si Si O O O O O Si O O Si Si Si Si Si O O O O O O Si Si O O O Si Si Si Si O O O O O O Si Si O O O O Hf O O Hf Hf O O Hf O O O O O Hf Hf O O Hf Hf O O Hf O O O O O Hf O O O Hf Hf Hf O O Hf O O O Hf O O O O O O O O Hf O Hf Hf Hf Hf O O O O O O O O Hf Hf Hf Hf O O O O Tb O O Be O Be Be O O O O Be O Tb Be Be", "tags": "10011111001101001000000010101101100110010001010000011001001111001111100122122122222111111222112121112121222112121222112211221121211122121222111111111111111111111", "positions_angstrom": [[5.725, 5.158, 9.873], [6.033, 1.217, 6.282], [3.886, 8.082, 8.598], [3.474, 4.037, 13.641], [0.474, 1.914, 11.485], [0.02, 8.25, 11.784], [0.076, 0.748, 9.163], [5.74, 3.639, 10.347], [4.447, 2.524, 8.009], [1.002, 2.716, 5.246], [4.643, -0.034, 12.905], [7.121, 1.514, 11.356], [8.086, 0.843, 7.968], [1.33, 7.769, 9.609], [3.244, 1.565, 8.539], [6.092, 9.52, 7.815], [0.422, 6.715, 13.794], [9.304, 9.105, 8.017], [6.905, 5.936, 6.011], [1.547, 9.244, 5.849], [5.449, 5.414, 8.261], [9.769, 4.477, 8.478], [0.288, 3.91, 7.378], [2.596, 6.413, 5.972], [5.444, 9.905, 18.98], [10.462, 9.365, 5.57], [8.602, 10.134, 10.34], [6.982, 0.121, 6.985], [0.098, 3.845, 13.429], [4.579, 6.061, 10.611], [2.14, 1.703, 5.86], [5.694, 7.741, 16.803], [3.991, 6.706, 11.982], [4.805, 9.402, 8.786], [7.857, 9.764, 5.916], [9.361, 4.028, 9.902], [2.619, 7.585, 11.786], [8.753, 5.523, 7.788], [1.642, 5.239, 5.374], [1.009, 2.68, 12.816], [5.622, 3.816, 6.11], [9.032, 7.354, 5.953], [8.516, 5.862, 6.224], [7.941, 0.223, 11.715], [4.952, 2.414, 6.458], [1.153, 0.957, 10.388], [9.152, 8.893, 6.382], [4.192, 6.049, 5.953], [2.104, 0.169, 5.308], [2.278, 7.878, 5.267], [9.487, 4.816, 5.363], [2.501, 1.771, 9.936], [1.694, 10.023, 10.938], [5.515, 5.344, 6.625], [2.284, 7.912, 8.35], [5.097, 9.498, 10.368], [2.138, 6.531, 7.527], [2.01, 1.713, 7.496], [9.158, 10.483, 8.899], [1.436, 8.429, 11.086], [9.867, 7.038, 12.643], [8.377, 4.926, 11.099], [3.814, 0.082, 8.376], [1.738, 9.137, 7.453], [9.588, 5.839, 11.586], [8.873, 10.434, 13.005], [7.258, 5.723, 10.221], [2.536, 3.212, 12.583], [5.316, 9.349, 11.982], [0.465, 4.179, 5.788], [3.65, 2.209, 5.511], [6.933, 9.444, 12.124], [6.936, 10.066, 22.674], [1.688, 3.055, 22.691], [6.737, 8.347, 18.485], [1.689, 10.059, 22.679], [4.132, 6.552, 22.74], [1.399, 8.405, 18.624], [5.561, 3.055, 21.2], [9.376, 3.059, 22.737], [6.936, 3.062, 22.667], [0.316, 10.06, 21.207], [9.378, 6.562, 22.731], [-0.003, 5.159, 16.186], [6.987, 6.09, 15.07], [8.432, 7.68, 17.852], [3.44, 2.014, 18.065], [5.053, 1.076, 14.559], [6.497, 4.758, 18.589], [1.688, 6.562, 22.69], [4.132, 3.05, 22.735], [0.318, 3.061, 21.216], [3.835, 3.414, 16.669], [8.267, 4.76, 17.907], [9.701, 4.81, 20.922], [3.927, 8.76, 16.632], [1.725, 8.307, 20.727], [0.535, 10.16, 19.12], [0.492, 7.714, 16.948], [4.909, 3.27, 13.848], [6.973, 8.309, 20.722], [9.678, 6.164, 17.663], [9.699, 8.311, 20.916], [0.482, 6.517, 19.131], [1.728, 4.812, 20.734], [8.231, 8.31, 22.304], [2.98, 1.302, 22.312], [5.897, 1.087, 17.905], [2.765, 4.834, 17.936], [6.974, 4.817, 20.718], [1.628, 1.376, 18.572], [4.131, 10.052, 22.738], [2.996, 6.946, 15.956], [9.378, 10.06, 22.73], [8.228, 1.31, 22.301], [6.971, 1.31, 20.716], [0.824, 1.787, 16.716], [5.921, 6.608, 19.13], [9.7, 1.313, 20.917], [4.445, 1.303, 20.916], [7.553, 0.229, 17.436], [3.747, 5.54, 13.056], [4.45, 4.806, 20.925], [2.98, 8.302, 22.313], [8.898, 2.742, 15.518], [1.291, 7.829, 15.154], [8.228, 4.81, 22.304], [1.74, 0.416, 15.454], [5.562, 10.056, 21.205], [0.886, 3.187, 19.092], [7.518, 8.943, 14.817], [3.186, 7.61, 18.266], [1.724, 1.314, 20.728], [4.448, 8.304, 20.922], [5.814, 2.952, 19.009], [6.938, 6.561, 22.684], [0.226, 9.611, 15.145], [0.319, 6.56, 21.213], [5.567, 6.556, 21.21], [2.983, 4.803, 22.318], [0.202, 3.4, 15.415], [5.346, 5.016, 16.839], [2.358, 9.99, 17.394], [3.316, 1.718, 15.374], [2.84, 9.243, 14.92], [8.57, 0.319, 15.395], [7.679, 3.945, 12.147], [8.436, 7.499, 13.198], [5.927, 6.32, 16.15], [5.026, 7.833, 12.504], [3.028, 6.276, 17.396], [1.824, 4.446, 19.144], [0.947, 1.624, 14.05], [5.061, 10.429, 16.265], [2.701, 4.158, 15.087], [5.676, 2.499, 16.34], [8.016, 9.073, 13.345], [6.945, 1.451, 14.322], [7.048, 3.669, 14.787], [6.694, 2.948, 11.332], [7.561, 7.414, 14.563]]}, "notes_on_the_results": {"known_limit": "Where our DFT code holds a lanthanide's 4f shell in the core, it uses pslibrary's PAW files with an added f projector. That projector was set by agreement with VASP, so a repeat in VASP isn't wholly independent. "}, "run_times": ["melt and quench of 2 cells with the learned potential PET-MAD, 64 runs (161 atoms): 2,638 to 6,477 s each on 4 vCPUs (AMD EPYC, Intel Xeon).", "r²SCAN relaxation in our DFT code, 128 runs (161 atoms): 132 to 972 s each on 16 vCPUs (AMD EPYC, Intel Xeon).", "HSE06 single point in our DFT code, 4 runs (161 atoms): 801 to 875 s each on 16 vCPUs (AMD EPYC, Intel Xeon)."]}